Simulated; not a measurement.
{"formula": "Y2Au2Sn", "space_group": "P4/mbm", "property": "electric field gradients and quadrupole couplings", "method": {"name": "r²SCAN", "program": "dft", "known_error": "These runs use's own PAW data, which differ from the ground state's."}, "notes": ["The gradients are for atoms at rest. Vzz is the tensor's principal value of largest size. A coupling is the size of eQVzz/h, for the isotope's tabulated quadrupole moment Q (Stone, IAEA, INDC(NDS)-0833, 2021).", "Spin–orbit coupling is left out, which can move the gradients at and beside Au and Sn. In our tests it moved some heavy elements' by next to nothing, and Bi's in Bi₂Se₃ by over half."], "caution": "Some of these results are doubtful; see the notes after them.", "values": {"sites": {"Y": {"Vzz_1e21_V_per_m2": -6.08, "asymmetry": 0.84}, "Au": {"Vzz_1e21_V_per_m2": -13.0, "asymmetry": 0.45, "Vzz_axis": "at right angles to c (towards a neighbouring Au)", "isotope": "197Au", "quadrupole_coupling_size_MHz": 172, "highest_NQR_line_MHz": 89.0}, "Sn": {"Vzz_1e21_V_per_m2": 3.47, "asymmetry": 0.0}}}, "structure": {"cell": {"a": 7.86, "c": 3.794}, "sites": [["Y", "4g", 0.1703, 0.6703, 0], ["Au", "4h", 0.3727, 0.8727, 0.5], ["Sn", "2b", 0, 0, 0.5]], "relaxed_in": "r²SCAN", "starting_structure": "a calculated one from the Open Quantum Materials Database"}, "ground_state": {"method": "r²SCAN", "program": "dft", "energy_above_hull_meV_per_atom": 40, "magnetic_order": "none"}, "notes_on_the_results": {"notes": ["By Löwdin's projections in the DFT code, Au's d orbitals hold 9.58 electrons, and dxy + dx²−y² − (dxz + dyz)/2 − dz² is +0.02, with z along the axis of Vzz. These counts move charge from anions to cations, so they compare only between sites with like neighbours, and to about 0.03 electron. A positive imbalance makes Vzz more positive, but uneven p orbitals, which aren't counted, often outweigh it.", "The gradient at Au is less sure than the known error says. Those of linear gold(I) were 11 to 38% too small, and those of square-planar gold(III) up to 1.9 mm/s off, most of all where the measured one is near zero.", "At Y and Sn, a coarser mesh of k-points may change the gradient by up to a quarter, or by 0.04 × 10²¹ V/m² where it is small.", "Where the asymmetry is near 1, Vzz's sign and axis say little."]}, "run_times": {"this_property": ["r²SCAN single point with electric field gradients (10 atoms, 1,782 k-points): 41 s on 4 vCPUs (Intel Xeon).", "r²SCAN single point with electric field gradients on a coarser k-mesh as a check (10 atoms, 792 k-points): 68 s on 4 vCPUs (Intel Xeon).", "r²SCAN single point (10 atoms, 400 k-points): 58 s on 4 vCPUs (Intel Xeon).", "Together these used 11 vCPU-minutes."]}}